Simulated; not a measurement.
{"formula": "MgCd7Te8", "space_group": "F-43m", "property": "self-trapping of a carrier as a small polaron", "of": {"carrier": "hole"}, "method": {"name": "r²SCAN+rVV10 supercell at one k-point, searched from several distortions in PBEsol, with the carrier's self-interaction avoided by taking its energy from an orbital of the distorted, neutral cell and its forces from a run with a twentieth of it", "program": "VASP 6.6.1, with our DFT code for the permittivities", "known_error": "In 34 cases in oxides and halides, of which only three were free holes, it agreed with measurement on whether a carrier traps itself."}, "notes": ["Only a few of the crystal's bonds and sites were distorted, so a trap elsewhere isn't ruled out.", "The values leave out spin–orbit coupling.", "The remaining notes are on the crystal's structure and ground state.", "The gap in r²SCAN+rVV10 is typically 20 to 30% too narrow, by our tests.", "With spin–orbit coupling a gap in r²SCAN+rVV10 is usually too narrow, so it needn't be nearer the real one than the gap without."], "caution": "Some of these results are doubtful; see the notes after them.", "values": {"trapping_energy_eV": 0.0}, "structure": {"cell": {"a": 13.013}, "sites": [["Mg", "4a", 0, 0, 0], ["Cd", "4b", 0.5, 0.5, 0.5], ["Cd", "24g", 0.0007, 0.25, 0.25], ["Te", "16e", 0.1236, 0.1236, 0.1236], ["Te", "16e", 0.625, 0.625, 0.625]], "relaxed_in": "r²SCAN+rVV10", "starting_structure": "an ordered model of a disordered alloy, made by putting other elements into a structure from the Materials Project or the Crystallography Open Database and relaxing it with the learned potential PET-OMat"}, "ground_state": {"method": "r²SCAN+rVV10", "program": "our DFT code", "energy_above_hull_meV_per_atom": 1, "magnetic_order": "none"}, "notes_on_the_results": {"notes": ["The supercell has 64 atoms, and its images lie 13.0 Å apart. In that cell, at one mean-value k-point, away from Γ, VASP relaxed four starting distortions with PBEsol, in which none bound the hole, and then the likeliest of them with r²SCAN+rVV10. In r²SCAN+rVV10, at that k-point, the undistorted cell's highest filled orbital is 84% on Te and 16% on Cd, counting only what lies within spheres about the atoms.", "No self-trapped hole was found. From the likeliest starting structure it spread too far to count as localised in both functionals, even when the forces that it exerts on the atoms were artificially increased. So the trapping energy is given as 0. A large polaron, wider than the cell, isn't ruled out.", "A starting distortion around a single atom was calculated for Te, and for no other element. The valence-band top is mixed with Cd's 4d levels, which r²SCAN+rVV10 puts too high. That favours a free hole, so a hole that would trap itself may have been missed.", "The remaining notes are on the crystal's structure and ground state.", "The ground state's band edges weren't searched for again with spin–orbit coupling, so its gap with that may be too wide."]}, "run_times": {"this_property": ["Our DFT code, r²SCAN single point, 2 runs (16 atoms): 9 s (16 k-points) and 15 s (4×4×4 k-mesh) on 4 vCPUs (AMD EPYC).", "Our DFT code, r²SCAN single point with band energies, 2 runs (16 atoms, 16 k-points): 10 s (bands at 2 k-points) and 31 s (bands at 22 k-points) on 4 vCPUs (Intel Xeon 6975P-C).", "Our DFT code, r²SCAN DFPT Γ-point phonons, permittivity and Born charges with their ground state (16 atoms, 4×4×4 k-mesh, 4×4×4 k-mesh for the density and further k-points of its own for the field's response): 2.1 min on 16 vCPUs (AMD EPYC)."]}}